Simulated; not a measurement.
{"formula": "YScO2(O2)", "space_group": "Cm", "property": "doping limits", "method": {"name": "r²SCAN supercells of the charged native defects, at one k-point, corrected for their size, and set against HSE06's band edges", "program": "VASP 6.6.1, with our DFT code for the band edges and the permittivity, and pydefect 0.10.1 for the correction", "known_error": "Where two crystals' limits differed by 0.75 eV or more, the one with the lower value had reached the higher measured carrier density in 26 of 26 p-type pairs, mostly against three oxides, and 36 of 47 n-type ones, and in wide gaps the limits can be too hopeful by 0.7 eV or more."}, "notes": ["A limit is the Fermi level at which the first of these native defects costs nothing, and says nothing of whether a dopant dissolves or is shallow.", "The remaining notes are on the crystal's structure and ground state.", "The gap in r²SCAN is typically 20 to 30% too narrow, by our tests."], "caution": "Some of these results are doubtful; see the notes after them.", "structure": {"cell": {"a": 6.687, "b": 3.558, "c": 5.945, "beta": 96.06}, "sites": [["Y", "2a", 0, 0, 0], ["Sc", "2a", 0.3608, 0, 0.4551], ["O", "2a", 0.038, 0, 0.3874], ["O", "2a", 0.3278, 0, 0.0969], ["O", "2a", 0.5855, 0, 0.7637], ["O", "2a", 0.7762, 0, 0.6639]], "relaxed_in": "r²SCAN", "starting_structure": "a calculated one from the Alexandria database"}, "values": {"host_band_gap_eV": 5.45, "p_type_limit_above_valence_band_eV": 0.25, "n_type_limit_below_conduction_band_eV": null, "growth_for_these_limits": "the only one that competing phases leave", "are_only_lower_bounds": true}, "ground_state": {"method": "r²SCAN", "program": "our DFT code", "energy_above_hull_meV_per_atom": 76, "magnetic_order": "none"}, "notes_on_the_results": {"notes": ["The limits are from vacancies of Y, Sc and O; the vacancy of a whole O₂ group; interstitial Y, Sc and O; the antisites Y on O, Sc on O, O on Y and O on Sc. Of the sites of O, only three were calculated. Net charges are in brackets, with any spin. The elements' usual charges are no guide here, so each is taken with its electrons paired at growing charges of both signs, up to one that is too great for it, and beyond 4 only as far as its ions' full charges lead. One that involves only Y or Sc keeps its usual charge, though. Unpaired electrons are tried where one of those states has a level for them. A listed state needn't be the defect's stable one anywhere in the gap, and at a high charge may include carriers that the host traps beside it. A defect that rebuilds its bonds in a way that wasn't calculated may cost less, which would make a limit too hopeful. No group was calculated as an interstitial. The supercell has 78 atoms, and its images lie 9.8 Å apart. There, at one mean-value k-point, away from Γ, VASP relaxed 140 defect structures with PBEsol, and then, with r²SCAN, each defect's best at each charge that it held. A relaxation stops, often at its first step in the second functional, once it is predicted to gain under 4 meV more in the first or 8 meV in the second, and that gain is counted. One that runs out of steps may have up to 50 meV left. The size correction (after Kumagai and Oba) uses a static permittivity of 11.9 to 13.9 by axis.", "Aligned by the mean electrostatic potential, HSE06's valence-band top lies 0.82 eV below r²SCAN's, and its conduction-band bottom 0.52 eV above r²SCAN's, whose gap is 4.11 eV with the supercell's settings. The chemical potentials are bounded by the crystal's competing phases, calculated in our DFT code with r²SCAN at 0 K, and by O₂ at 1000 K and 1 bar, with free energies from CODATA and the NIST-JANAF tables. Any lower form of its own formula is ignored. These energies put the crystal 71 meV per atom above its competing phases of other formulas, so it is taken as level with them, which narrows the chemical potentials' range or fixes them. No growth is in equilibrium with so unstable a crystal. Its own atoms' chemical potentials are on average 0.07 eV higher than those that are used, and one element's may be many times that, which could shift a limit either way.", "p-type limit: 0.25 eV, counted from the valence-band top into the gap. With the Fermi level there, the O₂ vacancy (2+) costs nothing. This is with chemical potentials, counted from the elements at 0 K, of −9.69 eV for Y, −9.64 eV for Sc and 0.00 eV for O, in equilibrium with solid Sc₂O₃ from the Materials Project and solid Y₃ScO₆ (structure by analogy). By these energies the crystal can't form from O₂ at 1000 K and 1 bar (−1.10 eV for O).", "In that growth, with the Fermi level at the valence-band top, the formation energies, in the order in which the donors would pin it, are −0.50 eV for the O₂ vacancy (2+), 0.76 eV for the O vacancy (2+), 0.87 eV for interstitial O (2+), 2.12 eV for Sc on O (3+), 2.53 eV for interstitial Sc (3+), 2.05 eV for O on Sc (2+, spin 3/2), 3.30 eV for Y on O (3+), 2.21 eV for O on Y (2+, spin 1/2), 3.56 eV for interstitial Y (3+), 6.04 eV for Sc on O (5+), 7.64 eV for Y on O (5+), 3.24 eV for Sc on O (2+, spin 1/2), 4.46 eV for interstitial Sc (2+, spin 1/2), 4.85 eV for Y on O (2+, spin 1/2), 5.35 eV for interstitial Y (2+, spin 1/2), 2.72 eV for the O₂ vacancy (+, spin 1/2), 2.82 eV for O on Sc (+, spin 1), 2.97 eV for O on Y (+, spin 1), 3.76 eV for Sc on O (+) and 4.78 eV for Y on O (+). Where a defect costs more at a greater charge, by these energies it never takes that charge with the Fermi level in the gap. Around the O₂ vacancy (2+), its 3 nearest Sc (at first 2.50 to 2.72 Å away) move about 0.15 Å outwards, its 3 nearest Y (at first 2.58 to 2.82 Å away) move about 0.15 Å outwards, and its 4 nearest O (at first 2.73 to 2.97 Å away) move about 0.15 Å inwards, counted from where the group's middle was.", "n-type limit: not settled, since the whole cell rearranged around O on Sc (5−), which might pin first. The structures that did settle put it at 2.75 eV or more, counted from the conduction-band bottom into the gap. With the Fermi level at that value, the Sc vacancy (3−) costs nothing. This is in the same growth.", "In that growth, with the Fermi level at the conduction-band bottom, the formation energies, in the order in which the acceptors would pin it, are −8.26 eV for the Sc vacancy (3−), −5.46 eV for interstitial O (2−), −5.31 eV for the O vacancy (2−), −7.95 eV for the Y vacancy (3−), −7.72 eV for interstitial O (3−, spin 1/2), −10.26 eV for interstitial O (4−), −7.59 eV for the O vacancy (3−, spin 1/2), −9.93 eV for the O vacancy (4−), −12.16 eV for O on Y (5−), −11.98 eV for interstitial O (5−, spin 1/2), −9.53 eV for O on Y (4−, spin 1/2), −2.38 eV for the O vacancy (−, spin 1/2), −7.05 eV for O on Y (3−), −7.02 eV for O on Sc (3−), −4.58 eV for the Sc vacancy (2−, spin 1/2), −4.31 eV for the Y vacancy (2−, spin 1/2), −1.96 eV for interstitial O (−, spin 1/2), −3.82 eV for O on Sc (2−, spin 1/2), −3.77 eV for O on Y (2−, spin 1/2), −7.30 eV for Sc on O (4−, spin 1/2), −5.47 eV for the O₂ vacancy (3−, spin 1/2), −3.14 eV for the O₂ vacancy (2−), −4.62 eV for Sc on O (3−), −4.41 eV for Y on O (3−), −1.19 eV for Sc on O (2−, spin 1/2), −0.87 eV for Y on O (2−, spin 1/2), −0.04 eV for O on Y (−), −0.02 eV for the O₂ vacancy (−, spin 1/2), 0.03 eV for O on Sc (−), 1.85 eV for Sc on O (−) and 2.57 eV for Y on O (−). For the O₂ vacancy (4−) there is only a rough estimate from PBEsol, by which it would pin the Fermi level later. Around the Sc vacancy (3−), its 7 nearest O (at first 2.12 to 2.27 Å away) move by 0.2 to 0.4 Å outwards.", "HSE06 often falls short in a gap this wide. DD-RSH-CAM, a hybrid whose exact exchange follows the crystal's screening in r²SCAN, puts the band edges 6.9 eV apart, by our DFT code and without spin–orbit coupling. In oxides that is often 0.5 eV or more too wide. With its edges in place of HSE06's, the same defects would give a p-type limit of 1.15 eV. In our tests on four oxides and nitrides, published n-type limits lay within about 0.2 eV of DD-RSH-CAM's, and three p-type ones between the two hybrids'.", "The O vacancy (4+), the O vacancy (+), the O vacancy (3+), the O₂ vacancy (4+), the O₂ vacancy (3+), interstitial O (4+), interstitial O (+), interstitial O (3+), Y on O (4+), Sc on O (4+), O on Y (3+) and O on Sc (3+) are left out, since each doesn't hold that charge here, and takes electrons from the valence band or from distant atoms. Whether a defect holds a charge was tested only in PBEsol or r²SCAN, so a state that is left out might be held with the Fermi level between r²SCAN's band edge and HSE06's. The p-type limit lies beyond r²SCAN's own band edge, so such a state could pin the Fermi level sooner. One of the runs for each of Y on O (+), Sc on O (5+), the O vacancy (4−), Y on O (−), Sc on O (−), Sc on O (3−), O on Y (5−) and O on Sc (5−) gave no usable energy, so a cheaper form may have been missed. A hole or an electron in a wide orbital that is made of a band's own states is taken to move with that band's edge from r²SCAN to HSE06. The formation energies above include that change, which is 0.82 eV for Y on O (2+, spin 1/2).", "A self-trapped hole in the perfect crystal, which isn't counted here, costs nothing with the Fermi level 0.68 eV above the valence-band top, so by this method it pins the Fermi level there first."]}, "run_times": {"this_property": ["Our DFT code, r²SCAN single point (6 atoms, 128 k-points): 7 s on 4 vCPUs (Intel Xeon 6975P-C).", "Our DFT code, HSE06 single point with band energies (6 atoms, 100 k-points, bands at 5 k-points): 29 s on 16 vCPUs (AMD EPYC).", "Our DFT code, r²SCAN single point with band energies (6 atoms, 288 k-points, bands at 4 k-points): 7 s on 4 vCPUs (AMD EPYC).", "Our DFT code, r²SCAN DFPT Γ-point phonons, permittivity and Born charges with their ground state (6 atoms, 128 k-points, further k-points of its own for the field's response): 10 s on 16 vCPUs (AMD EPYC).", "pydefect, finite-size charge corrections, 185 runs: 2 to 3 s each on 4 vCPUs (AMD EPYC), summing to 7.2 min.", "Our DFT code, r²SCAN DFPT permittivity and Born charges with their ground state (6 atoms, 128 k-points, further k-points of its own for the field's response): 7 s on 4 vCPUs (AMD EPYC).", "Our DFT code, RPA@r²SCAN dielectric matrix at one q-point with its ground state (6 atoms, 9 k-points, 631 empty bands, 150 eV screening cutoff): 10 s on 4 vCPUs (AMD EPYC).", "Our DFT code, DD-RSH-CAM single point (6 atoms, 100 k-points): 24 s on 16 vCPUs (AMD EPYC).", "Our DFT code, DD-RSH-CAM's screened stand-in single point with band energies (6 atoms, 100 k-points, bands at 5 k-points): 37 s on 16 vCPUs (AMD EPYC).", "Its runs, timed or not, include those on the perfect crystal, and any on an element, but not those behind its hull of competing phases."]}}